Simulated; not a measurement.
{"formula": "KCd(CO3)F", "space_group": "P-6c2", "property": "Seebeck coefficient against doping and temperature", "of": {"carriers": "electrons"}, "method": {"name": "Boltzmann equation at a constant relaxation time, on r²SCAN's bands with spin–orbit coupling", "program": "The DFT code and BoltzTraP2 26.3.1", "known_error": "In our only tests with gaps over 1 eV in r²SCAN, on three oxides and TiCoSb, whose gaps reach 2.2 eV, it fell short of all 14 measured coefficients, typically by a third. Our checks add no k-points between the lines that a note describes, so a value can occasionally be off by several times what they show, above all where many bands cross near an edge, as in a supercell."}, "notes": ["Each mass is that of one parabolic band with as many electrons and the same conductivity or Seebeck coefficient.", "The values without an axis are for grains of all orientations side by side.", "While one sign of carrier conducts, the coefficient depends on how the relaxation time changes with energy, and not on its length. The second set of values has scattering in proportion to the density of states, which in doped crystals missed measurements by more, nearly always falling short, and sometimes had the wrong sign.", "The highest power factor is sought among the dopings of 10¹⁷ to 10²¹ per cm³ that give the coefficient the carriers' own sign, and leave the Fermi level within 0.5 eV of the gap.", "Doping only moves the Fermi level in the static crystal's bands, which is crude at 10²¹ per cm³. Phonon drag and polarons are left out, and whether the crystal can be so doped or so heated isn't calculated.", "The remaining notes are on the crystal's structure and ground state.", "The gap in r²SCAN is typically 20 to 30% too narrow, by our tests."], "caution": "Some of these results are doubtful; see the notes after them.", "values": {"net_doping_per_cm3": [1e+18, 1e+19, 1e+20, 1e+21], "seebeck_coefficient_microvolt_per_K": {"300 K": [-419, -227, -76, null], "600 K": [-509, -312, -135, null], "900 K": [-562, -365, -178, null]}, "seebeck_coefficient_with_scattering_by_density_of_states_microvolt_per_K": {"300 K": [-375, -186, -51, null], "600 K": [-463, -268, -99, null], "900 K": [-514, -318, -137, null]}, "seebeck_coefficient_by_axis_microvolt_per_K": {"a": {"300 K": [-418, -226, -75, null], "600 K": [-508, -312, -134, null], "900 K": [-561, -364, -177, null]}, "c": {"300 K": [-420, -228, -77, null], "600 K": [-510, -314, -137, null], "900 K": [-564, -367, -181, null]}}, "conductivity_over_relaxation_time_1e18_per_ohm_m_s": {"300 K": [0.05, 0.5, 4.9, null], "600 K": [0.049, 0.49, 4.8, null], "900 K": [0.048, 0.48, 4.7, null]}, "conductivity_over_relaxation_time_by_axis_1e18_per_ohm_m_s": {"a": {"300 K": [0.052, 0.52, 5.0, null], "600 K": [0.051, 0.51, 5.0, null], "900 K": [0.05, 0.5, 4.9, null]}, "c": {"300 K": [0.045, 0.45, 4.5, null], "600 K": [0.045, 0.45, 4.5, null], "900 K": [0.045, 0.45, 4.4, null]}}, "fermi_level_above_the_conduction_band_bottom_eV": {"300 K": [-0.06, 0.01, 0.13, null], "600 K": [-0.18, -0.05, 0.12, null], "900 K": [-0.31, -0.13, 0.09, null]}, "conductivity_mass_in_electron_masses": {"300 K": [0.57, 0.57, 0.58, null], "600 K": [0.58, 0.58, 0.59, null], "900 K": [0.59, 0.59, 0.6, null]}, "seebeck_mass_in_electron_masses": {"300 K": [0.56, 0.56, 0.56, null], "600 K": [0.56, 0.56, 0.57, null], "900 K": [0.57, 0.57, 0.57, null]}, "highest_power_factor_over_relaxation_time_1e10_W_per_m_K2_s": {"300 K": 3.1, "600 K": 8.7, "900 K": 16}, "doping_at_that_power_factor_per_cm3": {"300 K": 4e+19, "600 K": 1e+20, "900 K": 2e+20}, "seebeck_coefficient_at_that_power_factor_microvolt_per_K": {"300 K": -129, "600 K": -132, "900 K": -133}, "gap_of_these_bands_eV": 3.7}, "structure": {"cell": {"a": 5.124, "c": 8.9}, "sites": [["K", "2a", 0, 0, 0], ["Cd", "2d", "1/3", "2/3", 0.25], ["C", "2f", "2/3", "1/3", 0.25], ["O", "6k", 0.3858, 0.1308, 0.25], ["F", "2c", "1/3", "2/3", 0]], "relaxed_in": "r²SCAN", "starting_structure": "a measured one from the Crystallography Open Database"}, "ground_state": {"method": "r²SCAN", "program": "dft", "energy_above_hull_meV_per_atom": 0, "magnetic_order": "none"}, "notes_on_the_results": {"notes": ["The bands have a gap of 3.70 eV, against a gap of 3.70 eV without spin–orbit coupling.", "Within 0.3 eV of their bottom, the conduction bands have minima at Γ (one valley).", "The sums count the calculated bands' states within 1.2 eV of the band edges, with BoltzTraP2's limit on the Fermi function's argument (fd._FD_XMAX) set to 60. For the second set, our script finds the mean squared velocity at each energy in bins of 0.005 meV, on up to eight randomly shifted k-meshes.", "BoltzTraP2 interpolated the bands from 176 k-points that symmetry leaves distinct, and misses further points near the edges by about 1 meV. The crystal's lattice planes lie up to 8.9 Å apart, so each k-point near a band edge was put on a line of 20 across the zone, at right angles to those planes. As a check, the sums were repeated with lines of half as many, and with a Fourier series that is smoother from one line to the next, each time with other random shifts. That changes the given tables of Seebeck coefficients and conductivities by 4% or less, with a coefficient's size taken as at least 86 μV/K and at most 500.", "A null Seebeck coefficient at one doping is where the Fermi level would lie over 0.5 eV beyond the gap, which wasn't calculated.", "The remaining notes are on the crystal's structure and ground state.", "Learned potentials relaxed some other structures of this formula and put them higher, and DFT didn't calculate them, so one may still be lower."]}, "run_times": {"this_property": ["r²SCAN+SOC single point with band energies, 2 runs (14 atoms, 75 k-points): 13 s (bands at 30 k-points) and 22 s (bands at 54 k-points) on 16 vCPUs (AMD EPYC).", "r²SCAN+SOC single point with band energies (14 atoms, 75 k-points, bands at 134 k-points): 5.5 min on 4 vCPUs (Intel Xeon).", "BoltzTraP2, band interpolation and Boltzmann transport, 3 runs (14 atoms, 10 bands): from 11 s (96 irreducible k-points) to 21 s (176 irreducible k-points) on 4 vCPUs (AMD EPYC), summing to 47 s.", "BoltzTraP2, band interpolation and search for valleys (14 atoms, 10 bands, 48 irreducible k-points): 2 s on 4 vCPUs (AMD EPYC).", "Together these used 35 vCPU-minutes."]}}